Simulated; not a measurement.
{"formula": "Sc2Ni3Rh3", "space_group": "Pmmm", "property": "electric field gradients and quadrupole couplings", "method": {"name": "r²SCAN", "program": "our DFT code", "known_error": "In our tests on 74 crystals, none a known magnet or with a U, 83 quadrupole couplings lay typically 10% from the measured ones, but small ones can be far off, and in four salts with nearly degenerate d orbitals Fe's Mössbauer splittings were mostly 1.6 to 3 times too large."}, "notes": ["The gradients are for atoms at rest. Vzz is the tensor's principal value of largest size. A coupling is the size of eQVzz/h, for the isotope's tabulated quadrupole moment Q (Stone, IAEA, INDC(NDS)-0833, 2021). A site's number counts its element's sites in the structure's order.", "The gradients are those of the magnetic state, whose order, uneven filling of the orbitals or slight distortion can give a site a gradient or an asymmetry that the structure's symmetry forbids. Where it makes a site's atoms differ, the largest is given. An NQR line leaves out the hyperfine field of that order, which would split it.", "The remaining notes are on the crystal's structure and ground state.", "r²SCAN can give a metal moments that are too large, or that the real one lacks, and can choose the wrong order."], "caution": "Some of these results are doubtful; see the notes after them.", "structure": {"cell": {"a": 3.831, "b": 3.883, "c": 7.393}, "sites": [["Sc", "2q", 0, 0, 0.248], ["Ni", "1e", 0, 0.5, 0], ["Ni", "2t", 0.5, 0.5, 0.2436], ["Rh", "1b", 0.5, 0, 0], ["Rh", "1d", 0.5, 0, 0.5], ["Rh", "1g", 0, 0.5, 0.5]], "relaxed_in": "r²SCAN", "starting_structure": "a calculated one from the Alexandria database"}, "values": {"sites": {"Sc": {"Vzz_1e21_V_per_m2": 0.45, "asymmetry": 0.38, "Vzz_axis": "along b", "isotope": "45Sc", "quadrupole_coupling_size_MHz": 2.38, "highest_NQR_line_MHz": 0.503}, "Ni1": {"Vzz_1e21_V_per_m2": 1.43, "asymmetry": 0.37, "isotope": "61Ni", "quadrupole_coupling_size_MHz": 5.6, "highest_NQR_line_MHz": 2.87}, "Ni2": {"Vzz_1e21_V_per_m2": 0.55, "asymmetry": 0.83, "isotope": "61Ni", "quadrupole_coupling_size_MHz": 2.14, "highest_NQR_line_MHz": 1.19}, "Rh1": {"Vzz_1e21_V_per_m2": -7.19, "asymmetry": 0.06}, "Rh2": {"Vzz_1e21_V_per_m2": -7.13, "asymmetry": 0.33}, "Rh3": {"Vzz_1e21_V_per_m2": -6.42, "asymmetry": 0.55}}}, "ground_state": {"method": "r²SCAN", "program": "our DFT code", "energy_above_hull_meV_per_atom": 55, "magnetic_order": "ferromagnetic"}, "notes_on_the_results": {"notes": ["The gradient at Ni1 and Ni2 is less sure than the known error says. In our repeats of gradients over 0.3 × 10²¹ V/m² that passed our other checks, our DFT code's and VASP's sizes differed by over a quarter at 17 of 48 sites of Ni and 12 of 44 of Ir, against 4% of all others.", "At Ni1, Ni2, Rh1, Rh2 and Rh3, a coarser mesh of k-points may change the gradient by up to a quarter, or by 0.04 × 10²¹ V/m² where it is small.", "Where the asymmetry is near 1, Vzz's sign and axis say little."]}, "run_times": {"this_property": ["Our DFT code, r²SCAN single point with electric field gradients, 2 runs (8 atoms, spin-polarised): 50 s (1,690 k-points) and 95 s (3,600 k-points) on 16 vCPUs (AMD EPYC)."]}}